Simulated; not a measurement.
{"reaction": "[Ge(H₂O)₄]²⁺ + C₄H₄O₆²⁻ ⇌ [Ge(C₄H₄O₆)(H₂O)] + 3 H₂O", "what": "Binding of C₄H₄O₆²⁻, to give Ge(II) with 1 × L-tartrate, at a net charge of 0", "ligand": {"name": "L-tartrate", "as_a_neutral_molecule": "C₄H₆O₆", "SMILES_without_its_movable_protons,_and_with_its_donors_numbered": "[O-:2]C(=[O:3])[C@H]([O-:1])[C@@H]([O-:6])C([O-:4])=[O:5]"}, "about": "An equilibrium in water at 25 °C and infinite dilution, of the sort that decides what wet etches, cleans and polishes dissolve and keep in solution. A complex here has one central atom, and is given in its lowest form found, with whatever number of bound waters that has. Ions and ligands are crossed to fill series, so many of these species would really precipitate, polymerise or react further, or form too slowly to be seen, and none of that is considered.", "series": ["Binding of C₄H₄O₆²⁻, to give M(II) with 1 × L-tartrate, at a net charge of 0", "Binding of L, with a charge of −2, to give Ge(II) with 1 × L, at a net charge of 0", "Binding of C₄H₄O₆²⁻, to give Ge(II) with n × L-tartrate, at a net charge of +2 − 2n"], "method": {"solvent": "There are two models of the water, both inside a continuum. The fuller one gives each solute 12 explicit outer waters, beyond any that are bound to its centre. The other has no outer waters. The continuum has no hydrogen bonds, and hydrates small or highly charged ions too weakly, so without outer waters a reaction that neutralises charge is often too favourable by many powers of ten.", "structures": "The learned potential OrbMol-v2, with a cheap continuum and corrections from DFT, searched the number of bound waters, the donors, the protons' places, the shape and the conformation. The lowest forms were then relaxed in B3LYP-D4 by PySCF, in C-PCM water with SMD's radii, with def2-SVP on H to F, def2-TZVP on heavier atoms (less the main groups' f functions), and diffuse functions on N, chalcogens and halogens. They were ranked by their free energy in ωB97M-V, the main method, less 8 kJ/mol for each bound water, which is our estimate of its gain from outer waters. The lowest was given outer waters, as were any close second and any likely form with one or two more bound waters, which may last only among outer ones. The lowest of those was then taken, by that method and the potential's vibrations, or by DFT's own where those were in doubt. It's used in every method. The model with no outer waters uses the form from which that cluster was begun, which needn't be its own lowest. Except under its clusters, a species is described below as it is with no outer waters.", "outer_waters": "The learned potential searched about 250 arrangements of the outer waters on that form, and B3LYP-D4 relaxed the whole of the likeliest cluster in which the solute keeps its protons and ligands. Its vibrations are from one-sided differences of DFT's forces, less the potential's estimate of their anharmonic error. A solute X has the chemical potential of X(H₂O)₁₂, less that of (H₂O)₁₂ at a twelfth of the liquid's concentration. One minimum so stands for the liquid's many arrangements. Bound waters may come off as it relaxes, which leaves more than 12 outer ones, and those further ones are subtracted at water's own chemical potential. The solute's conformation isn't searched again among the waters, so it may keep an inner hydrogen bond that they would really open. A free ligand, or an ion with only water's ligands, usually has the mean of two or three independent searches. Any CCSD(T) value with outer waters is ωB97M-V's, plus what CCSD(T) changes in the reaction without them, in which each proton is for this counted as H₃O⁺ less H₂O. There is none if a species has another form among the waters.", "free_energies": "All methods share the terms for nuclear motion: a rigid rotor with B3LYP-D4's unscaled harmonic vibrations, from differences of its forces, with Grimme's free-rotor entropy for modes under about 100 cm⁻¹. Small imaginary wavenumbers, which waters' nearly free turns often give, count as real. The terms include the spin's multiplicity and the symmetry number, which for a complex and its clusters is that of its donors on the nearest ideal polyhedron, halved if it's chiral and its ligand isn't. A linear complex has the whole molecule's, if that is larger. Other forms, conformers and orbital degeneracy aren't counted. Solutes are at 1 mol/L, and water is the pure liquid.", "energies": "Final energies are single points by PySCF, in the def2-TZVPD basis with density fitting, in SMD's continuum of water at 25 °C, with SMD18's radii for Br and I and at least 2 Å for each metal. Elements past Kr have def2's scalar-relativistic core potentials, and there is no other relativity, no spin–orbit coupling and no counterpoise correction. The second continuum is C-PCM, with 1.2 times the van der Waals radii (1.32 Å for H, and at least 2.4 Å for metals) and no surface tensions. The values in a vacuum are on the same structures. There most ions with two or more negative charges don't bind their last electrons, which only the basis holds in. CCSD(T) is a composite estimate of its basis limit in a vacuum, with ωB97M-V's solvation energy added: Hartree–Fock in quadruple zeta, MP2's correlation extrapolated from triple and quadruple zeta (both by PySCF), and Psi4's DLPNO-CCSD(T) less its local MP2 in triple zeta, with its normal cut-offs, but for a tight one on pairs and looser ones on triples. The bases are jun-cc-pV(n+d)Z for H, B to F and Al to Cl, cc-pwCVnZ for the d block, and aug-cc-pwCVnZ less its highest diffuse shell for the heavier p block, with core potentials from Cu on. The d block's outer cores and the heavier p block's d shells are correlated, and other cores are frozen. On 14 small reactions of ours, the local approximation was 0.014 eV (0.6% of their mean size) from canonical CCSD(T) on average, and at most 0.04 eV (3%), and bound every complex a little too weakly.", "water": "With outer waters, a water molecule's chemical potential is the step from (H₂O)₁₂ to (H₂O)₁₃, by the means of about 16 searches of each. Without them, it's that of one molecule in the continuum, at 55.34 mol/L.", "properties": "Charges, spins and Wiberg's bond orders are of ωB97M-V's orbitals in SMD, in intrinsic atomic orbitals that are built on the free atoms' Hartree–Fock orbitals. The frontier levels are that calculation's too, where the lowest empty one is often a diffuse state, and the dipole is about the centre of mass.", "tests": "Of 464 species that were searched again with twice the starts, 13 came out over 14 kJ/mol lower with outer waters, which is 2.5 powers of ten in a constant, and 13 as much higher. The largest fall was 25 kJ/mol. Of 925 searches of outer waters on ions that had several, 1 ended over 25 kJ/mol above their middle one, or the lower of two. Such a stray is left out, but wouldn't be noticed in a complex with a ligand, which nearly always has only one. In 189 reactions with no outer waters, ωB97M-V/def2-QZVPPD was 2.9 kJ/mol from the main method on average (4.2% of their free energies' mean size). In 189 reactions with no outer waters, ωB97M-V by Psi4 was 0.9 kJ/mol from the main method on average (1.3% of their free energies' mean size).", "runs": "The runs below include those on rival forms, whose warnings needn't apply to the forms that are used."}, "results": [{"model": "with 12 outer waters", "equation": "[Ge(H₂O)₄]²⁺ + C₄H₄O₆²⁻ ⇌ [Ge(C₄H₄O₆)(H₂O)] + 3 H₂O", "known_error": "Against 553 binding constants that were measured, or follow from measured constants, ωB97M-V's values with 12 outer waters were 2.5 powers of ten off on average (50% of their mean size), with a mean error of +1.8. The other methods' average misses were: PBE0-D3(BJ) 3.3, r²SCAN-D4 2.9, CCSD(T) 2.5 (on 131). Between like-charged cases that differ only in the ion or the ligand, the 2741 changes were off by 67% of their measured mean size, and 92% of the 1754 of a power of ten or more had the right sign. Within one oxidation state, the 2708 changes were off by 67% of their measured mean size, and 92% of the 1736 of a power of ten or more had the right sign. The check of ωB97M-V, whose marks were 2 powers of ten, 50% and 85%, was missed. For the 80 with a ligand that we class, like this one, as binding by three or more donors, the mean error was +6.2, with a standard deviation of 4.0. For the 77 with this case's charges, the mean error was +2.1, with a standard deviation of 2.1. For the 13 with this ligand, the mean error was +1.7, with a standard deviation of 2.1. Too few have this ion to give an error for those.", "scatter": "Independent searches of one solute's outer waters scatter by about 6 kJ/mol, which here is a standard deviation of about 1.4 in the value.", "log₁₀ K of binding": {"ωB97M-V": 12.9, "PBE0-D3(BJ)": 14.3, "r²SCAN-D4": 13.3}, "agreement": "The 3 methods agree in sign, and span 1.4, or 11% of ωB97M-V's value. They share the structures and the model of the water, whose errors aren't in that spread."}, {"model": "with no outer waters", "equation": "[Ge(H₂O)₄]²⁺ + C₄H₄O₆²⁻ ⇌ [Ge(C₄H₄O₆)(H₂O)] + 3 H₂O", "known_error": "Against 553 binding constants that were measured, or follow from measured constants, ωB97M-V's values with no outer waters were 9.3 powers of ten off on average (185% of their mean size), with a mean error of +9.3. The other methods' average misses were: PBE0-D3(BJ) 10.0, r²SCAN-D4 10.1, LC-ωPBE-D3(BJ) 10.4, CCSD(T) 9.1 (on 188). Between like-charged cases that differ only in the ion or the ligand, the 2741 changes were off by 121% of their measured mean size, and 93% of the 1754 of a power of ten or more had the right sign. Within one oxidation state, the 2708 changes were off by 120% of their measured mean size, and 93% of the 1736 of a power of ten or more had the right sign. The check of ωB97M-V, whose marks were 2 powers of ten, 50% and 85%, was missed. For the 80 with a ligand that we class, like this one, as binding by three or more donors, the mean error was +16.8, with a standard deviation of 9.9. For the 77 with this case's charges, the mean error was +10.2, with a standard deviation of 3.4. For the 13 with this ligand, the mean error was +6.7, with a standard deviation of 3.4. Too few have this ion to give an error for those.", "log₁₀ K of binding": {"ωB97M-V": 26.7, "PBE0-D3(BJ)": 27.5, "r²SCAN-D4": 27.0, "LC-ωPBE-D3(BJ)": 29.0, "CCSD(T)": 30.3}, "agreement": "The 5 methods agree in sign, and span 3.6, or 13% of ωB97M-V's value. They share the structures and the model of the water, whose errors aren't in that spread.", "in_another_continuum": {"ωB97M-V in C-PCM": 37.6}}], "free_energy's_parts_kJ_per_mol": {"ωB97M-V energy in a vacuum": -1696.3, "ωB97M-V SMD solvation": 1572.4, "B3LYP-D4 nuclear motion, with spin and symmetry": -28.7, "total with no outer waters": -152.6, "ωB97M-V change to the model with outer waters": 79.0, "total with 12 outer waters": -73.6}, "species": [{"species": "[Ge(H₂O)₄]²⁺", "spin": "singlet", "coordination_number": 4, "shape": "distorted seesaw", "bonds_to_the_centre": [{"donor": "H₂O", "B3LYP-D4_lengths_Å": [2.044, 2.076, 2.271, 2.273], "ωB97M-V_bond_orders": [0.49, 0.47, 0.32, 0.33]}], "ωB97M-V_charges_e": {"Ge": 1.07, "H₂O, on average": 0.23}, "most_positive_proton": {"on": "O", "ωB97M-V_charge_e": 0.459, "B3LYP-D4_bond_length_Å": 0.976}, "ωB97M-V_levels_eV": {"highest filled": -10.765, "lowest empty": 0.534}, "ωB97M-V_dipole_D": 6.5, "ωB97M-V_SMD_solvation_energy_kJ_per_mol": -983.4, "CCSD_T1_diagnostic": 0.0112, "B3LYP-D4_zero_point_energy_kJ_per_mol": 257.7, "symmetry_number": 2, "searched": {"relaxations by the learned potential": 264, "constitutions ranked by DFT": 8, "forms that DFT began to relax": 6}, "other_forms": [{"form": "[Ge(H₂O)₅]²⁺", "spin": "singlet", "shape": "square pyramidal", "donors": {"H₂O": 5}, "free_energy_above_it_with_no_outer_waters_kJ_per_mol": {"ωB97M-V": 10.6, "PBE0-D3(BJ)": 9.4, "r²SCAN-D4": 7.6, "LC-ωPBE-D3(BJ)": 15.4}}, {"form": "[Ge(H₂O)₃]²⁺", "spin": "singlet", "shape": "trigonal pyramidal", "donors": {"H₂O": 3}, "free_energy_above_it_with_no_outer_waters_kJ_per_mol": {"ωB97M-V": 7.1, "PBE0-D3(BJ)": 8.3, "r²SCAN-D4": 10.9, "LC-ωPBE-D3(BJ)": 2.9}}], "its_clusters_with_outer_waters": [{"hydrogen_bonds_given_to_the_outer_waters": 8, "hydrogen_bonds_taken_from_them": 2, "ωB97M-V_charge_on_them_e": 0.69, "B3LYP-D4_bonds_to_the_centre_Å": {"H₂O": [2.003, 2.029, 2.2, 2.402]}, "ωB97M-V_chemical_potential_less_that_with_no_outer_waters_kJ_per_mol": -45.5}, {"its_form_in_this_cluster": {"form": "[Ge(H₂O)₃]²⁺", "spin": "singlet", "shape": "trigonal pyramidal", "donors": {"H₂O": 3}}, "hydrogen_bonds_given_to_the_outer_waters": 6, "hydrogen_bonds_taken_from_them": 0, "ωB97M-V_charge_on_them_e": 0.71, "B3LYP-D4_bonds_to_the_centre_Å": {"H₂O": [1.958, 1.982, 1.991]}, "ωB97M-V_chemical_potential_less_that_with_no_outer_waters_kJ_per_mol": -56.8}]}, {"species": "C₄H₄O₆²⁻", "spin": "singlet", "the_ligands'_movable_protons_are_on": {"alcohol O": 2}, "most_positive_proton": {"on": "O", "ωB97M-V_charge_e": 0.388, "B3LYP-D4_bond_length_Å": 0.979}, "ωB97M-V_most_negative_donor's_charge_e": -0.76, "ωB97M-V_levels_eV": {"highest filled": -9.441, "lowest empty": 1.04}, "ωB97M-V_dipole_D": 1.06, "ωB97M-V_SMD_solvation_energy_kJ_per_mol": -818.2, "CCSD_T1_diagnostic": 0.0165, "B3LYP-D4_zero_point_energy_kJ_per_mol": 233.3, "symmetry_number": 2, "searched": {"relaxations by the learned potential": 220, "constitutions ranked by DFT": 2, "forms that DFT began to relax": 2}, "its_clusters_with_outer_waters": [{"hydrogen_bonds_given_to_the_outer_waters": 0, "hydrogen_bonds_taken_from_them": 10, "ωB97M-V_charge_on_them_e": -0.6, "ωB97M-V_chemical_potential_less_that_with_no_outer_waters_kJ_per_mol": -13.2}, {"hydrogen_bonds_given_to_the_outer_waters": 0, "hydrogen_bonds_taken_from_them": 9, "ωB97M-V_charge_on_them_e": -0.59, "ωB97M-V_chemical_potential_less_that_with_no_outer_waters_kJ_per_mol": -13.2}, {"hydrogen_bonds_given_to_the_outer_waters": 0, "hydrogen_bonds_taken_from_them": 9, "ωB97M-V_charge_on_them_e": -0.6, "ωB97M-V_chemical_potential_less_that_with_no_outer_waters_kJ_per_mol": -10.6}]}, {"species": "[Ge(C₄H₄O₆)(H₂O)]", "spin": "singlet", "coordination_number": 3, "shape": "distorted trigonal pyramidal", "bonds_to_the_centre": [{"donor": "alcohol O of C₄H₄O₆", "B3LYP-D4_lengths_Å": [1.87], "ωB97M-V_bond_orders": [0.73]}, {"donor": "carboxyl O of C₄H₄O₆", "B3LYP-D4_lengths_Å": [1.968], "ωB97M-V_bond_orders": [0.57]}, {"donor": "H₂O", "B3LYP-D4_lengths_Å": [2.152], "ωB97M-V_bond_orders": [0.4]}], "ωB97M-V_charges_e": {"Ge": 0.94, "C₄H₄O₆": -1.1, "H₂O": 0.16}, "the_ligands'_movable_protons_are_on": {"alcohol O": 1, "carboxyl O": 1}, "most_positive_proton": {"on": "O", "ωB97M-V_charge_e": 0.437, "B3LYP-D4_bond_length_Å": 0.973}, "ωB97M-V_levels_eV": {"highest filled": -9.92, "lowest empty": 0.805}, "ωB97M-V_dipole_D": 10.56, "ωB97M-V_SMD_solvation_energy_kJ_per_mol": -136.8, "CCSD_T1_diagnostic": 0.0155, "B3LYP-D4_zero_point_energy_kJ_per_mol": 309.4, "symmetry_number": 1, "searched": {"relaxations by the learned potential": 264, "constitutions ranked by DFT": 32, "forms that DFT began to relax": 9}, "other_forms": [{"form": "[Ge(C₄H₅O₆)(OH)(H₂O)]", "spin": "singlet", "shape": "seesaw", "donors": {"carboxyl O of C₄H₅O₆": 1, "alcohol OH of C₄H₅O₆": 1, "H₂O": 1, "OH": 1}, "the_ligands'_movable_protons_are_on": {"alcohol O, bound to the centre": 1, "alcohol O": 1, "carboxyl O": 1}, "free_energy_above_it_with_no_outer_waters_kJ_per_mol": {"ωB97M-V": 26.7, "PBE0-D3(BJ)": 27.0, "r²SCAN-D4": 23.1, "LC-ωPBE-D3(BJ)": 30.8}}], "B3LYP-D4_harmonic_wavenumbers_cm⁻¹": "40 48 87 122 171 179 203 228 251 266 298 311 335 388 398 488 544 578 597 613 644 669 686 789 835 892 907 948 996 1074 1134 1194 1218 1248 1287 1315 1326 1350 1382 1604 1705 1784 3062 3110 3290 3584 3764 3788", "B3LYP-D4_atoms_Å": "Ge 0.000 0.000 0.000; O 1.158 -0.413 -1.536; C 1.389 0.592 -2.339; O 2.067 0.515 -3.356; C 0.727 1.911 -1.893; O 0.104 1.752 -0.645; C -0.269 2.385 -2.966; O -1.303 1.426 -3.168; C -0.881 3.723 -2.541; O -2.199 3.737 -2.409; O -0.208 4.714 -2.334; H 1.527 2.668 -1.832; H 0.280 2.562 -3.903; O -1.639 -0.484 -1.308; H -1.388 1.210 -4.110; H -2.545 2.844 -2.625; H -1.672 0.177 -2.051; H -2.507 -0.465 -0.868", "forms_compared_with_outer_waters": {"about": "Each is from its own search, and as DFT left it. Their free energies are by ωB97M-V and the learned potential's vibrations, and are unsure by about 10 kJ/mol. ", "forms": [{"form": "[Ge(C₄H₄O₆)(H₂O)]", "spin": "singlet", "shape": "trigonal pyramidal", "donors": {"carboxyl O of C₄H₄O₆": 1, "alcohol O of C₄H₄O₆": 1, "H₂O": 1}, "the_ligands'_movable_protons_are_on": {"alcohol O": 1, "carboxyl O": 1}, "free_energy_kJ_per_mol": 0}, {"form": "[Ge(C₄H₄O₆)(H₂O)₂]", "spin": "singlet", "shape": "seesaw", "donors": {"carboxyl O of C₄H₄O₆": 1, "alcohol O of C₄H₄O₆": 1, "H₂O": 2}, "the_ligands'_movable_protons_are_on": {"alcohol O": 1, "carboxyl O": 1}, "free_energy_kJ_per_mol": 10}]}, "its_clusters_with_outer_waters": [{"hydrogen_bonds_given_to_the_outer_waters": 3, "hydrogen_bonds_taken_from_them": 5, "ωB97M-V_charge_on_them_e": 0.09, "B3LYP-D4_bonds_to_the_centre_Å": {"alcohol O of C₄H₄O₆": [1.888], "carboxyl O of C₄H₄O₆": [1.98], "H₂O": [2.082]}, "ωB97M-V_chemical_potential_less_that_with_no_outer_waters_kJ_per_mol": -11.5}], "the_first_cluster's_B3LYP-D4_atoms_Å": "Ge 0.000 0.000 0.000; O 1.216 -0.726 -1.384; C 1.678 0.147 -2.231; O 2.403 -0.143 -3.183; C 1.199 1.589 -1.984; O 0.475 1.652 -0.780; C 0.337 2.006 -3.195; O -0.704 1.089 -3.404; C -0.211 3.418 -2.992; O -1.508 3.590 -3.118; O 0.526 4.361 -2.740; H 2.084 2.244 -1.938; H 0.996 2.056 -4.078; O -1.558 -0.278 -1.352; H -0.682 0.693 -4.330; H -2.071 2.766 -3.287; H -1.306 0.208 -2.199; H -2.415 0.184 -1.051; O -0.667 6.129 -0.860; H -1.623 6.080 -1.049; H -0.254 5.671 -1.622; O -5.351 3.994 -3.330; H -5.482 4.560 -4.106; H -4.747 4.507 -2.740; O -3.519 1.954 -3.415; H -3.595 1.198 -4.042; H -4.251 2.593 -3.581; O -3.410 5.173 -1.691; H -2.724 4.762 -2.251; H -3.437 4.580 -0.896; O -3.433 -0.376 -4.923; H -3.377 -1.064 -4.211; H -4.166 -0.649 -5.496; O -0.562 3.759 0.685; H -0.149 3.090 0.093; H -0.525 4.607 0.189; O -0.782 -0.078 -5.724; H -0.221 -0.860 -5.509; H -1.719 -0.350 -5.597; O 1.081 -1.974 -4.938; H 0.735 -2.713 -4.415; H 1.601 -1.440 -4.301; O -3.729 1.044 -0.873; H -4.528 0.474 -0.761; H -3.756 1.382 -1.805; O -3.307 3.460 0.454; H -3.481 2.578 0.055; H -2.328 3.497 0.585; O -3.061 -2.177 -2.893; H -3.872 -2.367 -2.396; H -2.508 -1.657 -2.275; O -5.922 -0.580 -0.527; H -5.680 -1.520 -0.512; H -6.563 -0.506 -1.252"}], "run_times": ["a search by a learned potential (OrbMol-v2, with a cheap continuum), with single points by B3LYP-D4 in C-PCM water in PySCF, 2 runs (3 to 16 atoms): 18 to 63 s each on 8 vCPUs (AMD EPYC, Intel Xeon).", "relaxation of the likeliest forms by B3LYP-D4 in C-PCM water, in PySCF, 3 runs (14 to 24 atoms): 79 to 1,268 s each on 8 vCPUs (AMD EPYC).", "a search by a learned potential (OrbMol-v2, with a cheap continuum), with single points and forces by B3LYP-D4 in C-PCM water in PySCF (16 atoms): 80 s on 8 vCPUs (AMD EPYC).", "relaxation of the likeliest forms by B3LYP-D4 in C-PCM water, in PySCF (3 atoms): 17 s on 4 vCPUs (AMD EPYC).", "vibrations by B3LYP-D4 in C-PCM water, in PySCF, 3 runs (3 to 13 atoms): 5 to 278 s each on 4 vCPUs (AMD EPYC, Intel Xeon).", "def2-TZVPD single points in PySCF, in four functionals in SMD water, and in ωB97M-V also in C-PCM and a vacuum, 10 runs (3 to 21 atoms): 11 to 794 s each on 4 vCPUs (AMD EPYC).", "vibrations by B3LYP-D4 in C-PCM water, in PySCF, 4 runs (14 to 21 atoms): 124 to 539 s each on 16 vCPUs (AMD EPYC, Intel Xeon).", "a search of outer waters by a learned potential (OrbMol-v2, with a cheap continuum), 9 runs (49 to 57 atoms): 882 to 1,339 s each on 32 vCPUs (AMD EPYC).", "relaxation with outer waters by B3LYP-D4 in C-PCM water, in PySCF, 9 runs (49 to 57 atoms): 659 to 2,874 s each on 16 vCPUs (AMD EPYC, Intel Xeon).", "def2-TZVPD single points in PySCF, in three functionals in SMD water, 7 runs (49 to 52 atoms): 851 to 1,261 s each on 16 vCPUs (AMD EPYC, Intel Xeon).", "vibrations with outer waters by B3LYP-D4 in C-PCM water, in PySCF, 12 runs (49 to 54 atoms): 926 to 4,277 s each on 32 vCPUs (AMD EPYC, Intel Xeon).", "a search by a learned potential (OrbMol-v2, with a cheap continuum), with single points by B3LYP-D4 in C-PCM water in PySCF (14 atoms): 129 s on 16 vCPUs (AMD EPYC).", "a search by a learned potential (OrbMol-v2, with a cheap continuum), with single points and forces by B3LYP-D4 in C-PCM water in PySCF (24 atoms): 495 s on 16 vCPUs (Intel Xeon).", "a search for forms with more bound waters by a learned potential (OrbMol-v2, with a cheap continuum), with single points by B3LYP-D4 in C-PCM water in PySCF (21 atoms): 81 s on 8 vCPUs (AMD EPYC).", "def2-TZVPD single points in PySCF, in three functionals in SMD water, 2 runs (54 to 57 atoms): 903 to 1,333 s each on 32 vCPUs (AMD EPYC, Intel Xeon)."]}